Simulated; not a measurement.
{"formula": "Zn2SiO5", "space_group": "Imm2", "property": "Seebeck coefficient against doping and temperature", "of": {"carriers": "holes"}, "method": {"name": "Boltzmann equation at a constant relaxation time, on HSE06's bands with spin–orbit coupling, as our own script fitted them to its levels and r²SCAN's", "program": "The DFT code and BoltzTraP2 26.3.1", "known_error": "In our only tests with gaps over 1 eV in r²SCAN, on three oxides and TiCoSb, whose gaps reach 2.2 eV, it fell short of all 14 measured coefficients, typically by a third."}, "notes": ["BoltzTraP2 interpolated the bands from 102 k-points that symmetry leaves distinct, and misses further points near the edges by about 1 meV.", "Each mass is that of one parabolic band with as many holes and the same conductivity or Seebeck coefficient.", "The values without an axis are for grains of all orientations side by side.", "While one sign of carrier conducts, the coefficient depends on how the relaxation time changes with energy, and not on its length. The second set of values has scattering in proportion to the density of states, which in doped crystals missed measurements by more, nearly always falling short, and sometimes had the wrong sign.", "The highest power factor is sought among the dopings of 10¹⁷ to 10²¹ per cm³ that give the coefficient the carriers' own sign, and leave the Fermi level within 0.5 eV of the gap.", "Doping only moves the Fermi level in the static crystal's bands, which is crude at 10²¹ per cm³. Phonon drag and polarons are left out, and whether the crystal can be so doped or so heated isn't calculated.", "The remaining notes are on the crystal's structure and ground state.", "The gap in r²SCAN is typically 20 to 30% too narrow, by our tests."], "caution": "Some of these results are doubtful; see the notes after them.", "values": {"net_doping_per_cm3": [1e+18, 1e+19, 1e+20, 1e+21], "seebeck_coefficient_microvolt_per_K": {"300 K": [776, 577, 378, 178], "600 K": [792, 594, 395, 190], "900 K": [794, 596, 396, 190]}, "seebeck_coefficient_with_scattering_by_density_of_states_microvolt_per_K": {"300 K": [762, 563, 366, 178], "600 K": [805, 607, 408, 207], "900 K": [810, 612, 413, 208]}, "seebeck_coefficient_by_axis_microvolt_per_K": {"a": {"300 K": [778, 580, 381, 179], "600 K": [792, 594, 395, 189], "900 K": [794, 595, 396, 190]}, "b": {"300 K": [781, 582, 384, 186], "600 K": [798, 600, 401, 196], "900 K": [798, 600, 401, 194]}, "c": {"300 K": [738, 539, 341, 139], "600 K": [774, 575, 376, 173], "900 K": [784, 586, 387, 182]}}, "conductivity_over_relaxation_time_1e18_per_ohm_m_s": {"300 K": [0.003, 0.03, 0.29, 2.7], "600 K": [0.002, 0.02, 0.2, 1.8], "900 K": [0.0015, 0.015, 0.15, 1.3]}, "conductivity_over_relaxation_time_by_axis_1e18_per_ohm_m_s": {"a": {"300 K": [0.0068, 0.068, 0.67, 6.3], "600 K": [0.0046, 0.046, 0.45, 4.2], "900 K": [0.0034, 0.034, 0.34, 3.1]}, "b": {"300 K": [0.0015, 0.015, 0.15, 1.4], "600 K": [0.001, 0.01, 0.1, 0.97], "900 K": [0.00079, 0.0079, 0.079, 0.73]}, "c": {"300 K": [0.00062, 0.0062, 0.061, 0.5], "600 K": [0.00033, 0.0033, 0.033, 0.29], "900 K": [0.00023, 0.0023, 0.023, 0.2]}}, "fermi_level_below_the_valence_band_top_eV": {"300 K": [-0.18, -0.12, -0.06, 0.0], "600 K": [-0.41, -0.29, -0.17, -0.04], "900 K": [-0.64, -0.46, -0.28, -0.09]}, "conductivity_mass_in_electron_masses": {"300 K": [9.5, 9.5, 9.6, 10], "600 K": [14, 14, 14, 15], "900 K": [19, 19, 19, 21]}, "seebeck_mass_in_electron_masses": {"300 K": [8.9, 8.9, 8.8, 7.9], "600 K": [5.1, 5.1, 5.0, 4.4], "900 K": [3.4, 3.4, 3.4, 2.9]}, "highest_power_factor_over_relaxation_time_1e10_W_per_m_K2_s": {"300 K": 8.6, "600 K": 6.6, "900 K": 4.9}, "doping_at_that_power_factor_per_cm3": {"300 K": 9e+20, "600 K": 9e+20, "900 K": 9e+20}, "seebeck_coefficient_at_that_power_factor_microvolt_per_K": {"300 K": 191, "600 K": 200, "900 K": 205}, "gap_of_these_bands_eV": 4.39}, "structure": {"cell": {"a": 7.686, "b": 11.125, "c": 5.078}, "sites": [["Zn", "8e", 0.2222, 0.1541, 0], ["Si", "4d", 0, 0.1376, 0.488], ["O", "2a", 0, 0, 0.3782], ["O", "2b", 0, 0.5, 0.629], ["O", "4c", 0.3471, 0, 0.9613], ["O", "4d", 0, 0.1431, 0.8072], ["O", "8e", 0.1733, 0.1996, 0.3665]], "relaxed_in": "r²SCAN", "starting_structure": "a calculated one from the Alexandria database"}, "ground_state": {"method": "r²SCAN", "program": "dft", "energy_above_hull_meV_per_atom": 115, "magnetic_order": "none"}, "notes_on_the_results": {"notes": ["The holes are so heavy that they may hop rather than move in bands, which the calculation assumes.", "The bands are r²SCAN's, corrected by a fit to HSE06's own levels at 42 k-points. Near the edges the fit misses a point that is left out of it by about 1 meV, on average.", "The bands have a gap of 4.39 eV, against a gap of 2.93 eV in r²SCAN with spin–orbit coupling.", "Within 0.3 eV of their top, the valence bands have maxima at a point near k = (0.4, 0, 0) (2 valleys). Here k is in the reciprocal axes of the conventional cell. Valleys with a barrier of under 15 meV between them count as one."]}, "run_times": {"this_property": ["r²SCAN+SOC single point with band energies, 5 runs (16 atoms, 45 k-points): from 13 s (bands at 14 k-points) to 27 s (bands at 73 k-points) on 16 vCPUs (AMD EPYC), summing to 87 s.", "Gaussian-process model of a hybrid's correction to the bands, 3 runs: 1 s each on 4 vCPUs (AMD EPYC), summing to 3 s.", "HSE06+SOC single point with band energies, 2 runs (16 atoms, 32 k-points, light settings): 3.2 min (bands at 12 k-points) and 3.5 min (bands at 18 k-points) on 16 vCPUs (AMD EPYC).", "BoltzTraP2, band interpolation and Boltzmann transport (16 atoms, 10 bands, 102 irreducible k-points): 5 s on 4 vCPUs (AMD EPYC).", "BoltzTraP2, band interpolation and search for valleys (16 atoms, 10 bands, 102 irreducible k-points): 2 s on 4 vCPUs (AMD EPYC).", "Together these used 2.2 vCPU-hours."]}}